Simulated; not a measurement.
{"formula": "BaPd3Ga", "space_group": "Cm", "property": "plasma frequency and Fermi velocity", "method": {"name": "r²SCAN", "program": "The DFT code and BoltzTraP2 26.3.1", "known_error": "In our tests on 28 metals, its plasma frequencies missed the measured ones by 13% in the median and were mostly too high, most of all in the magnets Fe and FeSn, at 1.7 and 2.6 times the measured."}, "notes": ["BoltzTraP2 interpolated the bands from 784 irreducible k-points. The sums over the Fermi surface are at 300 K, without spin–orbit coupling. The plasma frequency is Drude's, unscreened. All electrons are taken to have one mean free path λ, which isn't calculated. Correlations that make electrons heavier are left out."], "values": {"plasma_frequency_eV": 3.38, "rms_fermi_velocity_1e5_m_per_s": 5.07, "resistivity_times_mean_free_path_1e-16_ohm_m2": 22.7, "lowest_plasma_frequency_eV": 3.05, "highest_plasma_frequency_eV": 3.8, "resistivity_times_mean_free_path_along_best_axis_1e-16_ohm_m2": 18.1, "resistivity_times_mean_free_path_along_worst_axis_1e-16_ohm_m2": 27.2}, "structure": {"cell": {"a": 11.116, "b": 6.067, "c": 7.32, "beta": 123.63}, "sites": [["Ba", "2a", 0, 0, 0], ["Ba", "2a", 0.1248, 0, 0.5822], ["Pd", "2a", 0.4503, 0, 0.9728], ["Pd", "2a", 0.5481, 0, 0.4293], ["Pd", "4b", 0.3, 0.2357, 0.1194], ["Pd", "4b", 0.3791, 0.2209, 0.5636], ["Ga", "2a", 0.618, 0, 0.8312], ["Ga", "2a", 0.7114, 0, 0.2933]], "relaxed_in": "r²SCAN", "starting_structure": "a calculated one from the Alexandria database"}, "ground_state": {"method": "r²SCAN", "program": "dft", "energy_above_hull_meV_per_atom": 95, "magnetic_order": "none"}, "notes_on_the_results": {"notes": ["The plasma frequency is 3.80 eV at 17° from c, 3.25 at 17° from the normal to the bc plane and 3.05 along b, with a root mean square of 3.38. On their own k-mesh, these sums have 0.35 states per eV and atom at the Fermi level.", "The resistivity times λ is 18.1 × 10⁻¹⁶ Ω m² at 14° from c, 25.1 at 14° from the normal to the bc plane and 27.2 along b, with a harmonic mean of 22.7."]}, "run_times": {"this_property": ["r²SCAN single point with band energies, 5 runs (10 atoms, 240 k-points): from 17 s (bands at 114 k-points) to 42 s (bands at 784 k-points) on 16 vCPUs (AMD EPYC), summing to 2.4 min.", "BoltzTraP2, band interpolation and Boltzmann transport, 3 runs (10 atoms, 4 bands): from 3 s (114 irreducible k-points) to 8 s (784 irreducible k-points) on 4 vCPUs (Intel Xeon), summing to 15 s.", "Together these used 39 vCPU-minutes."]}}